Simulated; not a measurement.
{"formula": "NaBH4", "space_group": "P4_2/nmc", "property": "relaxed structure and ground state", "method": {"name": "PBEsol", "program": "dft", "in_general": "The crystal is relaxed with density functional theory in a plane-wave PAW code, using PBEsol, a GGA functional, with spin. DFT starts from a learned potential's guess (PET-MAD or PET-OMat) where that lies near the starting structure, and from the starting structure too where the guess goes far. A few collinear magnetic orders are tried wherever a moment survives, and the relaxation keeps the starting symmetry unless such an order lowers it. All this is at 0 K, for perfectly ordered crystals, without zero-point energy, spin–orbit coupling, a Hubbard U or long-range dispersion forces.", "caveats": ["At room temperature it is cubic, with its BH₄ ions oriented at random. This is the ordered tetragonal form that it takes when cold."]}, "values": {"volume_Å3_per_atom": 8.82, "density_g_per_cm3": 1.19, "formation_energy_eV_per_atom": -0.334, "band_gap_eV": 6.01, "least_direct_gap_eV": 6.06, "magnetic_order": "none"}, "structure": {"origin_choice": 2, "cell": {"a": 4.269, "c": 5.805}, "sites": [["Na", "2a", 0.75, 0.25, 0.75], ["B", "2b", 0.75, 0.25, 0.25], ["H", "8g", 0.25, 0.5139, 0.6287]], "relaxed_in": "PBEsol", "starting_structure": "a calculated one from the Materials Project", "before_relaxation": {"space_group": "P4_2/nmc", "origin_choice": 2, "cell": {"a": 4.276, "c": 5.799}, "sites": [["Na", "2a", 0.75, 0.25, 0.75], ["B", "2b", 0.75, 0.25, 0.25], ["H", "8g", 0.25, 0.5168, 0.6293]]}}, "notes_on_the_results": {"notes": ["Relaxed NaBH₄: space group P4_2/nmc, 12 atoms in the primitive cell, 8.82 Å³ per atom, 1.19 g/cm³", "Neighbours: Na has 12 H (4 at 2.42 and 8 at 2.51 Å). B has 4 H at 1.23 Å. H has 1 B at 1.23 Å and 3 Na (1 at 2.42 and 2 at 2.51 Å).", "Formation energy: −0.334 eV per atom, from bcc Na (space group Im-3m), α-rhombohedral B (space group R-3m) and H₂ molecules.", "Magnetism: no moments survive from a start with parallel spins.", "Band gap (PBEsol): 6.01 eV, indirect, from Γ to a point near k = (0, 0, 0.21). At their nearest, the two edges' k-points lie 0.23 Å⁻¹ apart. The least direct gap is 6.06 eV, at a point near k = (0, 0, 0.17). Here k is in the reciprocal axes of the conventional cell."]}, "run_times": {"this_calculation": ["PBEsol single point (12 atoms, 96 k-points, spin-polarised): 4 s on 4 vCPUs (AMD EPYC).", "PBEsol relaxation, 2 runs (12 atoms): 5 s (96 k-points, 7 steps) and 5 s (360 k-points, 2 steps) on 4 vCPUs (AMD EPYC).", "PBEsol single point with band energies, 2 runs (12 atoms, 96 k-points): 3 s (bands at 17 k-points) and 4 s (bands at 78 k-points) on 4 vCPUs (AMD EPYC).", "Together these used 84 vCPU-seconds."]}}